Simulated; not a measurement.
{"formula": "ZnS", "space_group": "P6_3mc", "property": "infrared spectrum", "method": {"name": "r²SCAN, from the harmonic vibrations at Γ and the Born charges", "program": "dft", "known_error": "In our tests of r²SCAN on 200 measured infrared and Raman lines of 41 crystals, half of the frequencies were within 1.6% and nine in ten within 7%, soft ones worst, but no intensity was compared with a measurement."}, "notes": ["By symmetry, the optical modes are 20E2, seen in Raman spectra alone; 19A1 + 19E1, seen in both Raman and infrared spectra; and 20B1, seen in neither.", "Only a few kinds of bond are examined in naming a mode's motion, so it may also stretch others.", "The lines are at their harmonic, transverse frequencies. Stability away from Γ wasn't calculated. Intensities are areas, averaged over directions and for a mole of the formula as it's written. A relative one has the largest as 100, and is null where symmetry forbids the line. Brackets give the direction of the field that is absorbed. Only the main shares of the kinetic energy are given.", "The remaining notes are on the crystal's structure and ground state.", "The gap in r²SCAN is typically 20 to 30% too narrow, by our tests."], "caution": "Some of these results are doubtful; see the notes after them.", "structure": {"cell": {"a": 3.811, "c": 62.244}, "sites": [["Zn", "2a", 0, 0, 0], ["Zn", "2a", 0, 0, 0.15], ["Zn", "2a", 0, 0, 0.2999], ["Zn", "2b", "1/3", "2/3", 0.05], ["Zn", "2b", "1/3", "2/3", 0.1999], ["Zn", "2b", "1/3", "2/3", 0.3499], ["Zn", "2b", "1/3", "2/3", 0.45], ["Zn", "2b", "1/3", "2/3", 0.6], ["Zn", "2b", "1/3", "2/3", 0.7499], ["Zn", "2b", "1/3", "2/3", 0.9], ["S", "2a", 0, 0, 0.0375], ["S", "2a", 0, 0, 0.1874], ["S", "2a", 0, 0, 0.3374], ["S", "2b", "1/3", "2/3", 0.0875], ["S", "2b", "1/3", "2/3", 0.2374], ["S", "2b", "1/3", "2/3", 0.3874], ["S", "2b", "1/3", "2/3", 0.4875], ["S", "2b", "1/3", "2/3", 0.6375], ["S", "2b", "1/3", "2/3", 0.7874], ["S", "2b", "1/3", "2/3", 0.9375]], "relaxed_in": "r²SCAN", "starting_structure": "a calculated one from the Materials Project"}, "values": {"infrared_active_lines": 38, "strongest_line_cm-1": 273, "its_intensity_km_per_mol": 352, "total_intensity_km_per_mol": 536, "highest_polar_longitudinal_frequency_cm-1": 342, "lines": [{"frequency_cm-1": 14, "symmetry": "E2", "relative_intensity": null, "raman_active": true, "kinetic_energy": "Zn 67%, S 33%"}, {"frequency_cm-1": 15, "symmetry": "E2", "relative_intensity": null, "raman_active": true, "kinetic_energy": "Zn 67%, S 33%"}, {"frequency_cm-1": 28, "symmetry": "E1 (⊥ c)", "relative_intensity": 0, "raman_active": true, "kinetic_energy": "Zn 68%, S 32%"}, {"frequency_cm-1": 28, "symmetry": "E1 (⊥ c)", "relative_intensity": 0, "raman_active": true, "kinetic_energy": "Zn 68%, S 32%"}, {"frequency_cm-1": 32, "symmetry": "B1", "relative_intensity": null, "raman_active": false, "kinetic_energy": "Zn 68%, S 32%"}, {"frequency_cm-1": 32, "symmetry": "B1", "relative_intensity": null, "raman_active": false, "kinetic_energy": "Zn 68%, S 32%"}, {"frequency_cm-1": 40, "symmetry": "E2", "relative_intensity": null, "raman_active": true, "kinetic_energy": "Zn 70%, S 30%"}, {"frequency_cm-1": 40, "symmetry": "E2", "relative_intensity": null, "raman_active": true, "kinetic_energy": "Zn 70%, S 30%"}, {"frequency_cm-1": 50, "symmetry": "E1 (⊥ c)", "relative_intensity": 0, "raman_active": true, "kinetic_energy": "Zn 71%, S 29%"}, {"frequency_cm-1": 50, "symmetry": "E1 (⊥ c)", "relative_intensity": 0, "raman_active": true, "kinetic_energy": "Zn 71%, S 29%"}, {"frequency_cm-1": 57, "symmetry": "E2", "relative_intensity": null, "raman_active": true, "kinetic_energy": "Zn 72%, S 28%"}, {"frequency_cm-1": 58, "symmetry": "E2", "relative_intensity": null, "raman_active": true, "kinetic_energy": "Zn 72%, S 28%"}, {"frequency_cm-1": 62, "symmetry": "A1 (∥ c)", "relative_intensity": 0, "raman_active": true, "kinetic_energy": "Zn 69%, S 31%"}, {"frequency_cm-1": 63, "symmetry": "A1 (∥ c)", "relative_intensity": 0, "raman_active": true, "kinetic_energy": "Zn 69%, S 31%"}, {"frequency_cm-1": 63, "symmetry": "E1 (⊥ c)", "relative_intensity": 0, "raman_active": true, "kinetic_energy": "Zn 74%, S 26%"}, {"frequency_cm-1": 63, "symmetry": "E1 (⊥ c)", "relative_intensity": 0, "raman_active": true, "kinetic_energy": "Zn 74%, S 26%"}, {"frequency_cm-1": 67, "symmetry": "E2", "relative_intensity": null, "raman_active": true, "kinetic_energy": "Zn 74%, S 26%"}, {"frequency_cm-1": 68, "symmetry": "E2", "relative_intensity": null, "raman_active": true, "kinetic_energy": "Zn 74%, S 26%"}, {"frequency_cm-1": 70, "symmetry": "E1 (⊥ c)", "relative_intensity": 0, "raman_active": true, "kinetic_energy": "Zn 75%, S 25%"}, {"frequency_cm-1": 70, "symmetry": "E1 (⊥ c)", "relative_intensity": 0, "raman_active": true, "kinetic_energy": "Zn 75%, S 25%"}, {"frequency_cm-1": 72, "symmetry": "E2", "relative_intensity": null, "raman_active": true, "kinetic_energy": "Zn 76%, S 24%"}, {"frequency_cm-1": 72, "symmetry": "E2", "relative_intensity": null, "raman_active": true, "kinetic_energy": "Zn 76%, S 24%"}, {"frequency_cm-1": 72, "symmetry": "E1 (⊥ c)", "relative_intensity": 0, "raman_active": true, "kinetic_energy": "Zn 76%, S 24%"}, {"frequency_cm-1": 92, "symmetry": "B1", "relative_intensity": null, "raman_active": false, "kinetic_energy": "Zn 72%, S 28%"}, {"frequency_cm-1": 92, "symmetry": "B1", "relative_intensity": null, "raman_active": false, "kinetic_energy": "Zn 72%, S 28%"}, {"frequency_cm-1": 118, "symmetry": "A1 (∥ c)", "relative_intensity": 0, "raman_active": true, "kinetic_energy": "Zn 75%, S 25%"}, {"frequency_cm-1": 119, "symmetry": "A1 (∥ c)", "relative_intensity": 0, "raman_active": true, "kinetic_energy": "Zn 75%, S 25%"}, {"frequency_cm-1": 142, "symmetry": "B1", "relative_intensity": null, "raman_active": false, "kinetic_energy": "Zn 79%, S 21%"}, {"frequency_cm-1": 142, "symmetry": "B1", "relative_intensity": null, "raman_active": false, "kinetic_energy": "Zn 79%, S 21%"}, {"frequency_cm-1": 161, "symmetry": "A1 (∥ c)", "relative_intensity": 0, "raman_active": true, "kinetic_energy": "Zn 84%, S 16%"}, {"frequency_cm-1": 162, "symmetry": "A1 (∥ c)", "relative_intensity": 0, "raman_active": true, "kinetic_energy": "Zn 84%, S 16%"}, {"frequency_cm-1": 177, "symmetry": "B1", "relative_intensity": null, "raman_active": false, "kinetic_energy": "Zn 89%"}, {"frequency_cm-1": 177, "symmetry": "B1", "relative_intensity": null, "raman_active": false, "kinetic_energy": "Zn 89%"}, {"frequency_cm-1": 188, "symmetry": "A1 (∥ c)", "relative_intensity": 0, "raman_active": true, "kinetic_energy": "Zn 93%"}, {"frequency_cm-1": 188, "symmetry": "A1 (∥ c)", "relative_intensity": 0, "raman_active": true, "kinetic_energy": "Zn 93%"}, {"frequency_cm-1": 194, "symmetry": "B1", "relative_intensity": null, "raman_active": false, "kinetic_energy": "Zn 96%"}, {"frequency_cm-1": 194, "symmetry": "B1", "relative_intensity": null, "raman_active": false, "kinetic_energy": "Zn 96%"}, {"frequency_cm-1": 196, "symmetry": "A1 (∥ c)", "relative_intensity": 0, "raman_active": true, "kinetic_energy": "Zn 97%"}, {"frequency_cm-1": 273, "symmetry": "A1 (∥ c)", "relative_intensity": 51, "raman_active": true, "kinetic_energy": "S 67%, Zn 33%", "motion": "stretches Zn–S"}, {"frequency_cm-1": 273, "symmetry": "E1 (⊥ c)", "relative_intensity": 100, "raman_active": true, "kinetic_energy": "S 67%, Zn 33%", "motion": "stretches Zn–S"}, {"frequency_cm-1": 273, "symmetry": "E2", "relative_intensity": null, "raman_active": true, "kinetic_energy": "S 67%, Zn 33%", "motion": "stretches Zn–S"}, {"frequency_cm-1": 274, "symmetry": "E2", "relative_intensity": null, "raman_active": true, "kinetic_energy": "S 67%, Zn 33%", "motion": "stretches Zn–S"}, {"frequency_cm-1": 274, "symmetry": "E1 (⊥ c)", "relative_intensity": 0, "raman_active": true, "kinetic_energy": "S 68%, Zn 32%", "motion": "stretches Zn–S"}, {"frequency_cm-1": 275, "symmetry": "E1 (⊥ c)", "relative_intensity": 0, "raman_active": true, "kinetic_energy": "S 68%, Zn 32%", "motion": "stretches Zn–S"}, {"frequency_cm-1": 276, "symmetry": "E2", "relative_intensity": null, "raman_active": true, "kinetic_energy": "S 70%, Zn 30%", "motion": "stretches Zn–S"}, {"frequency_cm-1": 277, "symmetry": "E2", "relative_intensity": null, "raman_active": true, "kinetic_energy": "S 70%, Zn 30%", "motion": "stretches Zn–S"}, {"frequency_cm-1": 278, "symmetry": "E1 (⊥ c)", "relative_intensity": 0, "raman_active": true, "kinetic_energy": "S 71%, Zn 29%", "motion": "stretches Zn–S"}, {"frequency_cm-1": 279, "symmetry": "E1 (⊥ c)", "relative_intensity": 0, "raman_active": true, "kinetic_energy": "S 71%, Zn 29%", "motion": "stretches Zn–S"}, {"frequency_cm-1": 280, "symmetry": "E2", "relative_intensity": null, "raman_active": true, "kinetic_energy": "S 72%, Zn 28%", "motion": "stretches Zn–S"}, {"frequency_cm-1": 281, "symmetry": "E2", "relative_intensity": null, "raman_active": true, "kinetic_energy": "S 72%, Zn 28%", "motion": "stretches Zn–S"}, {"frequency_cm-1": 282, "symmetry": "E1 (⊥ c)", "relative_intensity": 0, "raman_active": true, "kinetic_energy": "S 73%, Zn 27%", "motion": "stretches Zn–S"}, {"frequency_cm-1": 284, "symmetry": "E1 (⊥ c)", "relative_intensity": 0, "raman_active": true, "kinetic_energy": "S 74%, Zn 26%", "motion": "stretches Zn–S"}, {"frequency_cm-1": 284, "symmetry": "E2", "relative_intensity": null, "raman_active": true, "kinetic_energy": "S 74%, Zn 26%", "motion": "stretches Zn–S"}, {"frequency_cm-1": 286, "symmetry": "E2", "relative_intensity": null, "raman_active": true, "kinetic_energy": "S 75%, Zn 25%", "motion": "stretches Zn–S"}, {"frequency_cm-1": 286, "symmetry": "E1 (⊥ c)", "relative_intensity": 0, "raman_active": true, "kinetic_energy": "S 75%, Zn 25%", "motion": "stretches Zn–S"}, {"frequency_cm-1": 287, "symmetry": "E1 (⊥ c)", "relative_intensity": 0, "raman_active": true, "kinetic_energy": "S 75%, Zn 25%", "motion": "stretches Zn–S"}, {"frequency_cm-1": 287, "symmetry": "E2", "relative_intensity": null, "raman_active": true, "kinetic_energy": "S 75%, Zn 25%", "motion": "stretches Zn–S"}, {"frequency_cm-1": 288, "symmetry": "E2", "relative_intensity": null, "raman_active": true, "kinetic_energy": "S 76%, Zn 24%", "motion": "stretches Zn–S"}, {"frequency_cm-1": 288, "symmetry": "E1 (⊥ c)", "relative_intensity": 0, "raman_active": true, "kinetic_energy": "S 76%, Zn 24%", "motion": "stretches Zn–S"}, {"frequency_cm-1": 338, "symmetry": "B1", "relative_intensity": null, "raman_active": false, "kinetic_energy": "S 96%", "motion": "stretches Zn–S"}, {"frequency_cm-1": 338, "symmetry": "A1 (∥ c)", "relative_intensity": 0, "raman_active": true, "kinetic_energy": "S 96%", "motion": "stretches Zn–S"}, {"frequency_cm-1": 338, "symmetry": "A1 (∥ c)", "relative_intensity": 0, "raman_active": true, "kinetic_energy": "S 93%", "motion": "stretches Zn–S"}, {"frequency_cm-1": 338, "symmetry": "B1", "relative_intensity": null, "raman_active": false, "kinetic_energy": "S 95%", "motion": "stretches Zn–S"}, {"frequency_cm-1": 338, "symmetry": "B1", "relative_intensity": null, "raman_active": false, "kinetic_energy": "S 89%", "motion": "stretches Zn–S"}, {"frequency_cm-1": 338, "symmetry": "A1 (∥ c)", "relative_intensity": 0, "raman_active": true, "kinetic_energy": "S 93%", "motion": "stretches Zn–S"}, {"frequency_cm-1": 338, "symmetry": "B1", "relative_intensity": null, "raman_active": false, "kinetic_energy": "S 89%", "motion": "stretches Zn–S"}, {"frequency_cm-1": 339, "symmetry": "A1 (∥ c)", "relative_intensity": 0, "raman_active": true, "kinetic_energy": "S 84%, Zn 16%", "motion": "stretches Zn–S"}, {"frequency_cm-1": 339, "symmetry": "A1 (∥ c)", "relative_intensity": 0, "raman_active": true, "kinetic_energy": "S 85%, Zn 15%", "motion": "stretches Zn–S"}, {"frequency_cm-1": 339, "symmetry": "B1", "relative_intensity": null, "raman_active": false, "kinetic_energy": "S 79%, Zn 21%", "motion": "stretches Zn–S"}, {"frequency_cm-1": 340, "symmetry": "B1", "relative_intensity": null, "raman_active": false, "kinetic_energy": "S 80%, Zn 20%", "motion": "stretches Zn–S"}, {"frequency_cm-1": 340, "symmetry": "A1 (∥ c)", "relative_intensity": 0, "raman_active": true, "kinetic_energy": "S 75%, Zn 25%", "motion": "stretches Zn–S"}, {"frequency_cm-1": 340, "symmetry": "A1 (∥ c)", "relative_intensity": 0, "raman_active": true, "kinetic_energy": "S 75%, Zn 25%", "motion": "stretches Zn–S"}, {"frequency_cm-1": 341, "symmetry": "B1", "relative_intensity": null, "raman_active": false, "kinetic_energy": "S 72%, Zn 28%", "motion": "stretches Zn–S"}, {"frequency_cm-1": 341, "symmetry": "B1", "relative_intensity": null, "raman_active": false, "kinetic_energy": "S 72%, Zn 28%", "motion": "stretches Zn–S"}, {"frequency_cm-1": 342, "symmetry": "A1 (∥ c)", "relative_intensity": 0, "raman_active": true, "kinetic_energy": "S 69%, Zn 31%", "motion": "stretches Zn–S"}, {"frequency_cm-1": 342, "symmetry": "A1 (∥ c)", "relative_intensity": 0, "raman_active": true, "kinetic_energy": "S 70%, Zn 30%", "motion": "stretches Zn–S"}, {"frequency_cm-1": 342, "symmetry": "B1", "relative_intensity": null, "raman_active": false, "kinetic_energy": "S 68%, Zn 32%", "motion": "stretches Zn–S"}, {"frequency_cm-1": 342, "symmetry": "B1", "relative_intensity": null, "raman_active": false, "kinetic_energy": "S 68%, Zn 32%", "motion": "stretches Zn–S"}]}, "measured": ["Measured on ZnS (zincblende, F-43m): zone-centre LO phonon 350 cm⁻¹.", "Measured on ZnS (phase not stated): zone-centre LO phonon 43.6 meV.", "Measured on ZnS (zincblende, F-43m): zone-centre LO phonon 352 cm⁻¹ (298 K)."], "ground_state": {"method": "r²SCAN", "program": "dft", "energy_above_hull_meV_per_atom": 0, "magnetic_order": "none"}, "notes_on_the_results": {"notes": ["The Born charges, as means over directions and each element's atoms, are 1.99 for Zn and −1.99 for S.", "The lowest vibration at Γ, at 14 cm⁻¹, is too near zero to tell whether the crystal would distort."]}, "run_times": {"this_property": ["r²SCAN DFPT Γ-point phonons, permittivity and Born charges with their ground state (40 atoms, 49 k-points, further k-points of its own for the field's response): 12 min on 16 vCPUs (AMD EPYC)."]}}